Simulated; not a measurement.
{"material": "amorphous Dy₁O₀.₉₁N₀.₃₉ on 4H-SiC", "family": "amorphous insulators on GaN and silicon carbide", "design": {"channel": "4H-SiC", "host": "Dy", "guest": null, "share": 0.4, "nitrogen": 0.3}, "what": "one cell of amorphous Dy₁O₀.₉₁N₀.₃₉", "formula": "Dy43N17O39", "method": "Quenched from the melt with the learned potential PET-MAD, which also gave the vibrations, and relaxed with its cell in r²SCAN (our DFT code). The gap with vibrations is from one snapshot, so its difference from the gap at rest is noisy. A gap is at Γ. It passes over one filled level for every 20 anions, and up to as many empty ones that are spread over fewer than ten atoms. The optical permittivity is from r²SCAN in VASP.", "check_against_measurements": {"summary": "Barriers for holes were compared with 18 photoemission values from three groups, mostly of simple oxides on GaN. A change of insulator within one group's values was 0.63 eV off, against 1.03 eV for predicting no change, but among the metal oxides alone it was hardly better than predicting no change. Barriers for electrons failed the same check (1.6 eV off, no better than no change), and oxynitrides, the interface's own dipole and the other properties are unchecked.", "properties": {"barrier for holes": {"bar": "missed, with an error in a change of 0.63 eV, where 0.5 was allowed and predicting no change gives 1.03", "least_change_taken_as_resolved": "0.65 eV"}}, "failed": {"barrier for electrons": "an error in a change of 1.63 eV, against a bar of 0.50 and 1.60 for predicting no change"}}, "known_limit": "Against 12 measured cases on GaN and SiC, ten of this method's conduction edges were within about 0.8 eV, as often high as low. MgO's was about 3 eV too low, and that of an oxide of Al and Ti 1.5 eV too high. So a change in the barrier for electrons between insulators was no better than predicting none. Where our DFT code holds a lanthanide's 4f shell in the core, it uses pslibrary's PAW files with an added f projector. That projector was set by agreement with VASP, so a repeat in VASP isn't wholly independent.", "caveats": ["The learned potential treated Dy as Y. DFT has Dy with its 4f shell in the core, so the edges leave out any 4f levels.", "By our own rule, a cell is partly crystallised if its cations' strongest Bragg peak is over half a perfect crystal's. Glassy ones have 0.15 to 0.4 of it, and some lie between.", "The hybrid's gaps of these glasses can miss those of real films by about 2 eV either way. Silica's is 9.9 eV against a measured 8.9 (Afanas'ev and Stesmans, 2000), and MgO's barriers on GaN are 2.3 eV for holes and 0.1 for electrons, against a measured 1.2 and 2.8 (Supardan and colleagues, 2019)."], "quench_ps": 13.8, "partly_crystallised": false, "density_g_cm3": 8.207, "optical_permittivity_zz": 4.751, "gap_ev": {"r2scan": 2.355, "hse06": 3.034, "dielectric_dependent_pbe0": 3.467, "dielectric_dependent_pbe0_with_vibrations": 3.449}, "cations": {"Dy": {"anions_around": 5.535, "median_bond_angstrom": 2.295}}, "largest_force_left_ev_angstrom": 0.04, "structure_from_learned_potential": {"lattice_angstrom": [[11.717, 0.0, 0.0], [0.0, 11.717, 0.0], [0.0, 0.0, 11.717]], "sites_fractional": [["Dy", 0.5057, 0.5447, 0.3644], ["Dy", 0.3093, 0.0811, 0.7629], ["Dy", 0.4404, 0.4182, 0.1182], ["Dy", 0.2384, 0.5671, 0.8804], ["Dy", 0.1041, 0.8705, 0.9758], ["O", 0.2188, 0.937, 0.8455], ["O", 0.986, 0.1567, 0.8548], ["Dy", 0.3531, 0.0548, 0.122], ["O", 0.1193, 0.4428, 0.961], ["O", 0.3383, 0.2579, 0.1396], ["O", 0.7468, 0.6819, 0.772], ["N", 0.9318, 0.0046, 0.6134], ["O", 0.073, 0.484, 0.708], ["Dy", 0.1731, 0.2676, 0.0493], ["O", 0.2663, 0.7154, 0.7622], ["N", 0.1843, 0.8256, 0.2904], ["O", 0.5484, 0.6243, 0.1109], ["O", 0.3414, 0.5292, 0.4564], ["Dy", 0.3436, 0.638, 0.6103], ["N", 0.7448, 0.1582, 0.9545], ["Dy", 0.564, 0.076, 0.6272], ["O", 0.506, 0.7149, 0.8532], ["Dy", 0.0731, 0.9736, 0.2488], ["O", 0.5262, 0.6941, 0.5932], ["Dy", 0.8095, 0.0025, 0.4587], ["N", 0.8204, 0.493, 0.5906], ["Dy", 0.3831, 0.3641, 0.5513], ["Dy", 0.6389, 0.5457, 0.6385], ["O", 0.5481, 0.0961, 0.1287], ["O", 0.2551, 0.2415, 0.8653], ["Dy", 0.8073, 0.9321, 0.2054], ["O", 0.6924, 0.8644, 0.0593], ["O", 0.2236, 0.7702, 0.5329], ["Dy", 0.7225, 0.3094, 0.5286], ["N", 0.5671, 0.4241, 0.511], ["Dy", 0.1428, 0.8348, 0.692], ["Dy", 0.8499, 0.5282, 0.3983], ["Dy", 0.4194, 0.3534, 0.8164], ["O", 0.9772, 0.2874, 0.0683], ["N", 0.6399, 0.3938, 0.0241], ["Dy", 0.2972, 0.7262, 0.175], ["O", 0.8883, 0.3338, 0.4316], ["O", 0.8937, 0.4216, 0.8601], ["Dy", 0.042, 0.4071, 0.5422], ["Dy", 0.8599, 0.8391, 0.6737], ["Dy", 0.8406, 0.0922, 0.7627], ["Dy", 0.7288, 0.3283, 0.8615], ["O", 0.7107, 0.2116, 0.6937], ["Dy", 0.2005, 0.4869, 0.3331], ["N", 0.0378, 0.5575, 0.4041], ["N", 0.338, 0.4672, 0.7032], ["Dy", 0.0771, 0.0995, 0.5493], ["O", 0.337, 0.5406, 0.2177], ["O", 0.9949, 0.728, 0.6126], ["O", 0.4106, 0.8714, 0.0835], ["N", 0.9273, 0.8871, 0.3521], ["O", 0.4438, 0.7575, 0.3305], ["Dy", 0.3207, 0.8935, 0.4194], ["Dy", 0.6257, 0.0092, 0.948], ["Dy", 0.6028, 0.8224, 0.7368], ["N", 0.2227, 0.724, 0.001], ["N", 0.7546, 0.9271, 0.8266], ["O", 0.9412, 0.9099, 0.0666], ["O", 0.5679, 0.4083, 0.2529], ["O", 0.4841, 0.963, 0.4938], ["Dy", 0.9295, 0.1132, 0.0265], ["Dy", 0.8254, 0.7891, 0.9455], ["Dy", 0.5592, 0.8014, 0.1742], ["Dy", 0.3649, 0.8226, 0.8985], ["O", 0.1328, 0.3433, 0.228], ["N", 0.151, 0.075, 0.094], ["O", 0.2215, 0.0038, 0.6112], ["Dy", 0.2365, 0.2094, 0.3135], ["N", 0.8364, 0.1253, 0.2069], ["N", 0.3479, 0.0555, 0.3076], ["O", 0.4274, 0.2085, 0.6683], ["O", 0.7996, 0.6087, 0.0181], ["N", 0.7032, 0.8966, 0.5793], ["Dy", 0.0572, 0.7479, 0.4268], ["Dy", 0.5913, 0.5735, 0.9289], ["Dy", 0.6027, 0.8036, 0.4494], ["Dy", 0.6994, 0.5219, 0.1645], ["N", 0.4825, 0.9791, 0.7995], ["O", 0.053, 0.2523, 0.6395], ["O", 0.8621, 0.444, 0.2152], ["O", 0.216, 0.3328, 0.4542], ["N", 0.6499, 0.9151, 0.3063], ["O", 0.6826, 0.6281, 0.3443], ["Dy", 0.6819, 0.226, 0.1227], ["Dy", 0.9147, 0.5757, 0.7298], ["O", 0.9903, 0.794, 0.8408], ["Dy", 0.9454, 0.4678, 0.035], ["Dy", 0.0668, 0.3211, 0.8091], ["Dy", 0.5435, 0.0645, 0.3347], ["Dy", 0.9517, 0.2715, 0.2649], ["O", 0.073, 0.1314, 0.3617], ["O", 0.6577, 0.1415, 0.4656], ["O", 0.3993, 0.4866, 0.948], ["O", 0.5959, 0.4433, 0.7879]]}, "structure_after_r2scan": {"lattice_angstrom": [[11.519, 0.037, 0.149], [0.037, 11.457, 0.033], [0.149, 0.033, 12.037]], "sites_fractional": [["Dy", 0.5007, 0.5404, 0.3624], ["Dy", 0.3117, 0.0847, 0.7672], ["Dy", 0.4412, 0.4201, 0.114], ["Dy", 0.2426, 0.5693, 0.8817], ["Dy", 0.1071, 0.8755, 0.9768], ["O", 0.2214, 0.9386, 0.847], ["O", 0.0001, 0.1533, 0.8623], ["Dy", 0.3581, 0.0544, 0.124], ["O", 0.1184, 0.4433, 0.9567], ["O", 0.3375, 0.2565, 0.1379], ["O", 0.7436, 0.6799, 0.7794], ["N", 0.9391, 0.0046, 0.6056], ["O", 0.0736, 0.4816, 0.7012], ["Dy", 0.1742, 0.2655, 0.0472], ["O", 0.2653, 0.7193, 0.7619], ["N", 0.1857, 0.8156, 0.292], ["O", 0.5428, 0.6262, 0.1066], ["O", 0.3341, 0.5253, 0.4609], ["Dy", 0.3393, 0.641, 0.6109], ["N", 0.75, 0.1592, 0.9575], ["Dy", 0.5708, 0.0728, 0.6252], ["O", 0.5024, 0.7074, 0.8471], ["Dy", 0.0742, 0.9669, 0.2487], ["O", 0.5232, 0.6979, 0.5934], ["Dy", 0.8187, 0.0027, 0.4564], ["N", 0.822, 0.4956, 0.5902], ["Dy", 0.3786, 0.361, 0.5557], ["Dy", 0.6318, 0.5445, 0.6406], ["O", 0.5504, 0.0948, 0.1255], ["O", 0.2567, 0.2457, 0.8641], ["Dy", 0.8063, 0.9289, 0.2049], ["O", 0.6912, 0.8669, 0.056], ["O", 0.2213, 0.78, 0.5358], ["Dy", 0.7232, 0.3083, 0.5353], ["N", 0.5653, 0.4237, 0.5122], ["Dy", 0.1407, 0.8446, 0.6963], ["Dy", 0.8441, 0.5274, 0.3923], ["Dy", 0.4261, 0.3535, 0.8145], ["O", 0.9777, 0.287, 0.0716], ["N", 0.6443, 0.3969, 0.0231], ["Dy", 0.2981, 0.7197, 0.1707], ["O", 0.8808, 0.3329, 0.4262], ["O", 0.8972, 0.4218, 0.861], ["Dy", 0.0217, 0.4085, 0.5456], ["Dy", 0.8584, 0.8453, 0.6751], ["Dy", 0.8611, 0.1041, 0.756], ["Dy", 0.7324, 0.3276, 0.8647], ["O", 0.7128, 0.2097, 0.6964], ["Dy", 0.196, 0.4841, 0.3407], ["N", 0.0318, 0.5589, 0.4065], ["N", 0.3439, 0.4677, 0.7032], ["Dy", 0.0827, 0.1145, 0.5467], ["O", 0.3375, 0.5356, 0.2252], ["O", 0.9952, 0.7265, 0.6198], ["O", 0.4095, 0.8685, 0.0815], ["N", 0.9241, 0.8789, 0.3482], ["O", 0.4457, 0.7503, 0.3306], ["Dy", 0.3259, 0.8831, 0.4102], ["Dy", 0.6282, 0.0106, 0.944], ["Dy", 0.6012, 0.8209, 0.7357], ["N", 0.2216, 0.721, 0.0031], ["N", 0.759, 0.9324, 0.8221], ["O", 0.938, 0.9066, 0.0634], ["O", 0.5674, 0.4036, 0.2486], ["O", 0.4854, 0.9644, 0.4896], ["Dy", 0.9304, 0.1103, 0.0271], ["Dy", 0.8295, 0.7944, 0.9427], ["Dy", 0.5574, 0.8046, 0.1742], ["Dy", 0.3674, 0.8234, 0.9], ["O", 0.1322, 0.3434, 0.2289], ["N", 0.1517, 0.0688, 0.0931], ["O", 0.2156, 0.0198, 0.6263], ["Dy", 0.235, 0.2081, 0.3112], ["N", 0.8352, 0.1226, 0.2065], ["N", 0.35, 0.0508, 0.3041], ["O", 0.4322, 0.2089, 0.6686], ["O", 0.7974, 0.6122, 0.0171], ["N", 0.7044, 0.8954, 0.5762], ["Dy", 0.0547, 0.7493, 0.4354], ["Dy", 0.6064, 0.5788, 0.9283], ["Dy", 0.6061, 0.8025, 0.4471], ["Dy", 0.6973, 0.5253, 0.1631], ["N", 0.4854, 0.9773, 0.8009], ["O", 0.0083, 0.2491, 0.6486], ["O", 0.8619, 0.4466, 0.2141], ["O", 0.2034, 0.3196, 0.4619], ["N", 0.6456, 0.917, 0.3042], ["O", 0.6787, 0.6275, 0.3373], ["Dy", 0.6821, 0.2266, 0.1225], ["Dy", 0.9143, 0.5793, 0.7293], ["O", 0.9957, 0.8027, 0.8406], ["Dy", 0.9443, 0.4683, 0.0322], ["Dy", 0.0722, 0.3238, 0.8078], ["Dy", 0.5457, 0.0707, 0.3397], ["Dy", 0.9496, 0.2719, 0.2623], ["O", 0.0713, 0.124, 0.3603], ["O", 0.6638, 0.1402, 0.469], ["O", 0.3969, 0.481, 0.9479], ["O", 0.6009, 0.4442, 0.7907]]}, "run_times": ["r²SCAN and HSE06 on the channel's crystal in our DFT code (8 atoms): 8 s on 16 vCPUs (Intel Xeon).", "melt, quench and vibrations of the glass with PET-MAD, 6 runs (99 atoms): 1,450 to 2,124 s each on 4 vCPUs (AMD EPYC).", "r²SCAN relaxation of the glass in our DFT code, 6 runs (99 atoms): 302 to 860 s each on 16 vCPUs (Intel Xeon).", "levels of the glass in our DFT code, once with HSE06 and twice with dielectric-dependent PBE0, 6 runs (99 atoms): 347 to 723 s each on 16 vCPUs (Intel Xeon).", "melt and quench of the insulator on the channel with PET-MAD, 10 runs (273 atoms): 664 to 1,235 s each on 16 vCPUs (AMD EPYC, Intel Xeon).", "r²SCAN relaxation of the stack in our DFT code, 10 runs (369 atoms): 326 to 943 s each on 16 vCPUs (Intel Xeon)."]}